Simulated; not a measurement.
{"formula": "MnF2", "space_group": "P4_2/mnm", "property": "relaxed structure and ground state", "method": {"name": "PBE0", "program": "dft", "in_general": "The crystal is relaxed with density functional theory in a plane-wave PAW code, using PBE0, a hybrid functional with a quarter of exact exchange, with spin. DFT starts from a learned potential's guess (PET-MAD or PET-OMat) where that lies near the starting structure, and from the starting structure too where the guess goes far. A few collinear magnetic orders are tried wherever a moment survives, and the relaxation keeps the starting symmetry unless such an order lowers it. All this is at 0 K, for perfectly ordered crystals, without zero-point energy, spin–orbit coupling, a Hubbard U or long-range dispersion forces. Here r²SCAN relaxes each crystal first and searches its magnetic orders. PBE0 then relaxes it again on a coarser k-mesh, and its energy is corrected to the usual mesh by the change that r²SCAN shows between the two. In HSE06, where we tested it, that leaves an error of about 2 meV per atom in an insulator, and up to 20 in a metal. Where both functionals give a crystal no moments and a gap of over 0.15 eV, and r²SCAN shows that the coarser mesh displaces its structure, that is corrected in the same way."}, "values": {"volume_Å3_per_atom": 13.24, "density_g_per_cm3": 3.89, "formation_energy_eV_per_atom": -2.933, "band_gap_eV": 5.57, "least_direct_gap_eV": 5.61, "magnetic_order": "antiferromagnetic", "net_spin_moment_μB_per_formula_unit": 0.0, "largest_atomic_spin_moment_μB": 4.27}, "structure": {"cell": {"a": 4.899, "c": 3.31}, "sites": [["Mn", "2a", 0, 0, 0], ["F", "4f", 0.3046, 0.3046, 0]], "relaxed_in": "PBE0", "starting_structure": "a measured one from the Crystallography Open Database", "before_relaxation": {"space_group": "P4_2/mnm", "cell": {"a": 4.874, "c": 3.311}, "sites": [["Mn", "2a", 0, 0, 0], ["F", "4f", 0.3053, 0.3053, 0]]}}, "measured": ["Measured at an unlisted temperature: a = 4.874 Å and c = 3.311 Å (Baur and Khan, Acta Crystallographica B, 1971; COD 9007535). The relaxed volume is 1.0% larger. In the measured cell, the relaxed fractional coordinates put every atom within 0.01 Å of its measured place."], "notes_on_the_results": {"notes": ["Relaxed MnF₂: space group P4_2/mnm, 6 atoms in the primitive cell, 13.24 Å³ per atom, 3.89 g/cm³", "Neighbours: Mn has 6 F (2 at 2.11 and 4 at 2.14 Å) [MnF₆ octahedron, angles 79 to 101°]. F has 3 Mn (1 at 2.11 and 2 at 2.14 Å). The shortest Mn–Mn distance is 3.31 Å.", "Formation energy: −2.933 eV per atom, from antiferromagnetic δ-Mn (space group Im-3m, not its usual form) and F₂ molecules.", "Magnetism: antiferromagnetic, with no net moment. Spins are parallel out to 3.31 Å, and opposed in all of the Mn–Mn pairs at 3.84 Å and in none at 4.90 Å. The spins form alternating (100) layers, 2.4 Å apart. The moments within atomic spheres, whose radii are about 0.4 of each atom's shortest bond and so grow with it, are Mn ±4.27 μB. r²SCAN searched the magnetic orders from nine collinear starts, and its best with opposed spins was then relaxed in PBE0, as were parallel spins. In PBE0 it lies 22 meV per Mn below them. In r²SCAN itself, the best order with opposed spins lies 32 meV per Mn below parallel spins.", "r²SCAN had relaxed the crystal to 13.00 Å³ per atom.", "Band gap (PBE0): 5.57 eV, indirect, from X to Γ. The least direct gap is 5.61 eV, at Γ. On this structure r²SCAN's gap is 2.99 eV, and its least direct gap is 3.03 eV."]}, "run_times": {"this_calculation": ["r²SCAN single point, 17 runs (spin-polarised): from 3 s (6 atoms, 72 k-points, light settings) to 36 s (6 atoms, 448 k-points) on 4 vCPUs (Intel Xeon), summing to 4.0 min.", "r²SCAN relaxation (6 atoms, 175 k-points, spin-polarised, 5 steps): 17 s on 4 vCPUs (Intel Xeon).", "r²SCAN relaxation (6 atoms, 448 k-points, spin-polarised, 6 steps): 20 s on 16 vCPUs (Intel Xeon).", "PBE0 single point, 4 runs (6 atoms, 64 k-points, spin-polarised): 16 to 54 s each on 16 vCPUs (Intel Xeon), summing to 1.8 min.", "PBEsol+U single point, 2 runs (6 atoms, 45 k-points, spin-polarised): 1 to 2 s each on 4 vCPUs (Intel Xeon).", "PBE0 relaxation, 2 runs (6 atoms, 64 k-points, spin-polarised): 40 s (4 steps) and 5.2 min (5 steps) on 16 vCPUs (Intel Xeon).", "r²SCAN single point with band energies, 2 runs (6 atoms, 448 k-points, spin-polarised): 26 s (bands at 29 k-points) and 32 s (bands at 141 k-points) on 4 vCPUs (Intel Xeon).", "PBE0 single point with band energies (6 atoms, 108 k-points, bands at 3 k-points, spin-polarised): 70 s on 16 vCPUs (Intel Xeon).", "Together these used 2.8 vCPU-hours."]}}